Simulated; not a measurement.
{"formula": "Ca2MgTeO6", "space_group": "C2/m", "property": "effective masses", "method": {"name": "r²SCAN without spin–orbit coupling or phonons, as the bare bands' conductivity masses, averaged over each edge's carriers at 300 K", "program": "The DFT code and BoltzTraP2 26.3.1", "known_error": "In our tests against HSE06 with spin–orbit coupling, r²SCAN's mean masses were 8% off for the electrons of 12 semiconductors and 13% off for the holes of nine, which were mostly too light."}, "notes": ["A carrier's mass is the harmonic mean over directions.", "The distance to the next band is the least at one k-point, among the states within 0.1 eV of the edge.", "Coordinates of k are in the reciprocal axes of the conventional cell.", "The remaining notes are on the crystal's structure and ground state.", "The gap in r²SCAN is typically 20 to 30% too narrow, by our tests."], "structure": {"cell": {"a": 9.478, "b": 5.489, "c": 5.502, "beta": 125.11}, "sites": [["Ca", "4i", 0.249, 0, 0.7338], ["Mg", "2a", 0, 0, 0], ["Te", "2d", 0, 0.5, 0.5], ["O", "4i", 0.2618, 0, 0.1683], ["O", "8j", 0.0517, 0.2562, 0.3126]], "relaxed_in": "r²SCAN", "starting_structure": "a calculated one, made by putting other elements into a structure from the Materials Project or the Crystallography Open Database and relaxing it with the learned potential PET-OMat"}, "values": {"electron_mass_mₑ": 0.56, "electron_masses_by_direction_mₑ": {"along b": 0.47, "at 12° from the normal to the bc plane": 0.58, "at 12° from c": 0.67}, "electron_density_of_states_mass_mₑ": 0.56, "effective_density_of_conduction_states_at_300_K_per_cm3": 1e+19, "conduction_bottom_at": "Γ", "distance_to_the_next_conduction_band_eV": 2.34, "hole_mass_mₑ": 2.0, "hole_masses_by_direction_mₑ": {"along b": 1.3, "at 2° from c": 1.5, "at 2° from the normal to the bc plane": 13}, "hole_density_of_states_mass_mₑ": 3.0, "effective_density_of_valence_states_at_300_K_per_cm3": 1.3e+20, "valence_top_at": "zone-boundary point k = (1, 0, 0)", "distance_to_the_next_valence_band_eV": 0.12}, "ground_state": {"method": "r²SCAN", "program": "dft", "energy_above_hull_meV_per_atom": 19, "magnetic_order": "none"}, "notes_on_the_results": {"notes": ["The remaining notes are on the crystal's structure and ground state.", "The crystal lies 19 meV per atom above another structure of this formula, one from Alexandria in space group P2_1/c."]}, "run_times": {"this_property": ["r²SCAN single point with band energies (10 atoms, 72 k-points, bands at 121 k-points): 14 s on 4 vCPUs (AMD EPYC).", "r²SCAN single point with band energies, 4 runs (10 atoms, 72 k-points): from 7 s (bands at 320 k-points) to 10 s (bands at 294 k-points) on 16 vCPUs (AMD EPYC), summing to 33 s.", "BoltzTraP2, band interpolation and Boltzmann transport (10 atoms, 4 bands, 639 irreducible k-points): 13 s on 4 vCPUs (AMD EPYC).", "Together these used 11 vCPU-minutes."]}}